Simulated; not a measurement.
{"formula": "Fe4ZnGe", "space_group": "C2/m", "property": "magnetic ground state among collinear orders", "method": {"name": "r²SCAN", "program": "dft", "known_error": "On metals of V to Ni other than oxides and halides in our tests, it told rightly whether a magnet has a net moment or is an antiferromagnet in 82 of 96, made strong magnets' net moments 14% too large on average, and gave moments to 13 of 22 that have no magnetic order. Its competing phases and elements may have used any of our builds. Put on one zero, their energies agreed within 0.13 meV per atom in nine of ten, but about one magnetic run in fifty ended in another state."}, "notes": ["The moments are spins alone, and a site's is that within a sphere whose radius is about 0.4 of its atom's shortest bond.", "A label such as Fe1 counts that element's sites, in the structure's order.", "The polarisation is averaged over about 0.1 eV.", "Moments that are too large can reverse the polarisation's sign, as they do in iron.", "r²SCAN puts the magnetic metals Cr, Fe and Co too low in energy beside many of their compounds, so one that has been made can seem unstable, most of all where that element is among its competing phases.", "In our tests r²SCAN made most magnetic metals' net moments too large, a few by over half. A weak moment can be several times too large, and even a large one may not be real."], "caution": "Some of these results are doubtful; see the notes after them.", "structure": {"cell": {"a": 8.714, "b": 4.085, "c": 5.09, "beta": 125.5}, "sites": [["Fe", "4i", 0.3319, 0, 0.654], ["Fe", "4i", 0.3348, 0, 0.155], ["Zn", "2a", 0, 0, 0], ["Ge", "2c", 0, 0, 0.5]], "relaxed_in": "r²SCAN", "starting_structure": "a calculated one from the Alexandria database"}, "values": {"magnetic_order": "ferromagnetic", "kind_of_order_is_decided_in_this_method": true, "net_moment_μB_per_formula_unit": 10.07, "magnetisation_T": 1.59, "site_moments_μB": {"Fe1": 2.65, "Fe2": 2.62, "Zn": -0.06, "Ge": -0.04}, "spin_polarisation_at_fermi_level_percent": 22, "list_of_orders": [{"order": "parallel spins", "energy_meV_per_magnetic_atom": 0}, {"order": "spins opposed in none of the Fe1–Fe1 pairs at 2.46 Å, all of the Fe1–Fe2 pairs at 2.47 Å and all of the Fe1–Fe1 pairs at 4.80 Å", "energy_meV_per_magnetic_atom": 119}, {"order": "spins opposed in half of the Fe1–Fe1 pairs at 2.46 Å, none of the Fe1–Fe2 pairs at 2.47 Å and none of the Fe1–Fe1 pairs at 4.80 Å", "energy_meV_per_magnetic_atom": 122}, {"order": "spins opposed in all of the Fe1–Fe1 pairs at 2.46 Å, none of the Fe1–Fe2 pairs at 2.47 Å and none of the Fe1–Fe1 pairs at 4.80 Å", "energy_meV_per_magnetic_atom": 202}]}, "ground_state": {"method": "r²SCAN", "program": "dft", "energy_above_hull_meV_per_atom": 43}, "notes_on_the_results": {"notes": ["By their coarse meshes of k-points, the list's energies can be several meV off.", "The crystal's relaxation began in space group P-1 with 6 atoms in the primitive cell, and ended within 0.03 Å of the higher symmetry of space group C2/m.", "This is the lowest state found from 34 collinear starts. The list's distances and energies, per Fe, are from rougher runs with fewer k-points, on the structure relaxed from parallel spins. With the two compared states relaxed and with the full k-points, the best other state lies 110 meV per Fe higher. The list leaves out further states, from +123 up."]}}